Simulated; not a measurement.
{"formula": "V2CuAl", "space_group": "P2_1/m", "property": "surface energy and work function", "of": {"face": "(1 0 -1)", "terminations": ["Al, with Cu at 0.73 Å beneath it as cut", "V, with V at 0.86 Å beneath it as cut"]}, "method": {"name": "r²SCAN on a slab", "program": "dft", "known_error": "In our r²SCAN tests, work functions were 0.2 eV too low on average and up to 0.7 (37 faces of 16 crystals), and five elements' mean surface energies within 21% of measurement; compounds' are untested."}, "notes": ["The surface stress is rough: in our test on one face of a metal, it went from 0.8 to 1.9 N/m with the mesh and the thickness.", "The slab's two sides differ, so its energy and stress are their means, and any pair of numbers is in the order of the terminations.", "The slab is bare and stoichiometric. A learned potential (PET-OMat) chose its cut and starting positions, from which r²SCAN relaxed it, with its middle held. A reconstruction may have been missed, and no other thickness was tried."], "structure": {"cell": {"a": 3.975, "b": 3.137, "c": 8.455, "beta": 91.35}, "sites": [["V", "2e", 0.0061, 0.25, 0.1186], ["V", "2e", 0.4938, 0.25, 0.8753], ["Cu", "2e", 0.5242, 0.25, 0.3786], ["Al", "2e", 0.9771, 0.25, 0.6299]], "relaxed_in": "r²SCAN", "starting_structure": "a calculated one from the Alexandria database", "slab": {"atoms": 24, "thickness_A": 10.9, "surface_cell": {"a": 3.14, "b": 9.26, "gamma": 90.0}}}, "values": {"mean_surface_energy_J_per_m2": 2.32, "work_function_eV": [4.59, 3.77], "mean_tensile_surface_stress_averaged_over_directions_N_per_m": 2.2, "outer_atoms_move_out_from_slab_middle_A": [{"Al": -0.04}, {"V": -0.16}]}, "ground_state": {"method": "r²SCAN", "program": "dft", "energy_above_hull_meV_per_atom": 80, "magnetic_order": "none"}, "notes_on_the_results": {"notes": ["The cut breaks 20.7 V–V (2.53 to 2.86 Å), 13.8 Cu–Al (2.53 Å), 13.8 V–Cu (2.66 to 2.95 Å), 6.9 Al–Al (2.71 Å) and 6.9 V–Al (2.86 to 2.88 Å) bonds per nm², for the two new faces together.", "Another cut of this face gives 2.39 J/m², as the mean of its two sides."]}, "run_times": {"this_property": ["The learned potential PET-OMat, first guess at the structure, which DFT may not use (8 atoms): 7 s on 4 vCPUs (AMD EPYC).", "The learned potential PET-OMat, screening and relaxations of candidate slabs, 3 runs (at most 112 atoms): from 36 s (1 face) to 2.3 min (14 faces) on 16 vCPUs, summing to 3.8 min.", "r²SCAN relaxation in a fixed cell, 4 runs (cell with vacuum): from 21 s (16 atoms, 120 k-points, 5 steps) to 2.3 min (48 atoms, 24 k-points, 6 steps) on 16 vCPUs (AMD EPYC), summing to 4.2 min.", "r²SCAN single point, 8 runs: from 13 s (8 atoms, 2,142 k-points) to 92 s (48 atoms, 54 k-points, cell with vacuum) on 16 vCPUs, summing to 5.1 min.", "Together these used 3.5 vCPU-hours.", "These runs were for 4 cuts of its faces together."]}}